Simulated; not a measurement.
{"formula": "MgMnO3", "space_group": "Pnma", "property": "altermagnetism and spin splitting", "method": {"name": "r²SCAN+U (U = 1.7 eV on Mn)", "program": "dft", "known_error": "Its classing of a given order agreed with a second analysis for all 137 antiferromagnets in our tests, and r²SCAN overstated the largest splitting by 40% in the one metal that we set against photoemission (Yang et al., arXiv:2405.12575)."}, "notes": ["In the calculated order, spins are opposed in all of the Mn–Mn pairs at 3.56 Å and in none at 3.60 Å. The real crystal's pattern can be another.", "The remaining notes are on the crystal's structure and ground state.", "In our tests on oxides, the gap in r²SCAN with a U missed measured ones by 0.5 eV on average, and was about as often too wide as too narrow.", "r²SCAN+U can choose the wrong magnetic order, or give one to a crystal that really has none."], "caution": "The crystal's structure or ground state is in some doubt; see the notes after the results.", "values": {"is_altermagnet": true, "largest_spin_moment_within_a_sphere_μB": 2.55, "wave_type": "d", "mean_splitting_in_the_top_1_eV_of_filled_states_eV": 0.035, "mean_splitting_in_the_bottom_1_eV_of_empty_states_eV": 0.022, "largest_splitting_in_those_filled_states_eV": 0.217, "is_clearly_below_other_sorts_of_order": true, "best_other_order_less_best_altermagnet_meV_per_magnetic_atom": 1.3}, "measured": ["Measured on MgMnO3 (R-3): ordered moment 2.527 μB (for Mn, 3 K, powder neutron diffraction)."], "structure": {"cell": {"a": 5.142, "b": 7.192, "c": 4.923}, "sites": [["Mg", "4c", 0.0652, 0.25, 0.4815], ["Mn", "4a", 0, 0, 0], ["O", "4c", 0.4469, 0.25, 0.6253], ["O", "8d", 0.194, 0.5648, 0.6882]], "relaxed_in": "r²SCAN+U (U = 1.7 eV on Mn)", "starting_structure": "a calculated one from the Materials Project"}, "ground_state": {"method": "r²SCAN+U", "program": "dft", "energy_above_hull_meV_per_atom": 71, "magnetic_order": "antiferromagnetic"}, "notes_on_the_results": {"notes": ["It is an altermagnet, of d-wave type. No translation or inversion takes one spin's atoms to the other's, but a twofold screw rotation does. So the two spins' bands are split, with a sign that changes across two surfaces through Γ. Of the orders that were searched, the best that isn't an altermagnet lies 1.3 meV per Mn higher. That compares the best order of each sort on the structure and k-points of the search's rougher runs, and so leaves out what each gains by relaxing. An order that alternates from cell to cell is no altermagnet. For each of the 7 distinct ways to double the cell, the one that is most like this order was also run, with no atom moved from this order's own relaxed structure. The lowest of those, which alternates across the (010) planes, lies 7.2 meV per Mn higher. The energy that is given for the best other order counts the lowest of the doubled cells too.", "The splittings leave out spin–orbit coupling, and are between each band and the same band of the other spin at its k-point. A mean splitting is over a mesh of 1,009 k-points that is skewed to keep off the planes where symmetry allows no splitting. The largest splitting found in the top 1 eV of the filled states is 0.22 eV, between −0.95 and −0.73 eV from the valence top, at a point near k = (0.35, 0.45, 0.08). Bands are paired in order of energy, which understates a splitting where they cross. Here k is in the reciprocal axes of the conventional cell.", "The remaining notes are on the crystal's structure and ground state.", "The crystal lies 71 meV per atom above another structure of this formula, one from the Materials Project in space group R-3."]}, "run_times": {"this_property": ["r²SCAN+U single point with band energies (20 atoms, 216 k-points, bands at 504 k-points, spin-polarised): 62 s on 16 vCPUs (AMD EPYC).", "r²SCAN+U single point, 8 runs (spin-polarised): from 12 s (20 atoms, 128 k-points) to 30 s (40 atoms, 64 k-points) on 16 vCPUs (AMD EPYC), summing to 2.8 min.", "Together these used 61 vCPU-minutes."]}}